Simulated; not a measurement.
{"formula": "CaAg(CO3)2", "space_group": "C2/c", "property": "magnetic ground state among collinear orders", "method": {"name": "r²SCAN", "program": "dft", "known_error": "On insulators without a U in our tests, it told rightly whether a magnet has a net moment or is an antiferromagnet in 124 of 135, missed measured ordered moments by 0.4 μB on average, and gave an order to 9 of 22 that really have none. Its competing phases and elements may have used one too. Put on one zero, their energies agreed within 0.13 meV per atom in nine of ten, but about one magnetic run in fifty ended in another state."}, "notes": ["The moments are spins alone, and a site's is that within a sphere whose radius is about 0.4 of its atom's shortest bond.", "A label such as O2 counts that element's sites, in the structure's order."], "caution": "Some of these results are doubtful; see the notes after them.", "structure": {"cell": {"a": 7.992, "b": 10.203, "c": 6.332, "beta": 107.69}, "sites": [["Ag", "4e", 0, 0.1122, 0.25], ["Ca", "4e", 0, 0.5944, 0.25], ["C", "8f", 0.2464, 0.1504, 0.7335], ["O", "8f", 0.1263, 0.4089, 0.1277], ["O", "8f", 0.1287, 0.0783, 0.5974], ["O", "8f", 0.2335, 0.2751, 0.7286]], "relaxed_in": "r²SCAN", "starting_structure": "a calculated one from the Alexandria database"}, "values": {"magnetic_order": "antiferromagnetic", "kind_of_order_is_decided_in_this_method": true, "net_moment_μB_per_formula_unit": 0.0, "site_moments_μB": {"Ag": [0.32, -0.32], "O2": [0.08, -0.08]}, "list_of_orders": [{"order": "spins opposed in all of the Ag–Ag pairs at 3.92 Å, all at 5.11 Å, all at 6.45 Å and none at 6.47 Å", "energy_meV_per_magnetic_atom": -33}, {"order": "the ground state's order (spins opposed in all of the Ag–Ag pairs at 3.92 Å, none at 5.11 Å, none at 6.45 Å and all at 6.47 Å)", "energy_meV_per_magnetic_atom": -33}, {"order": "spins opposed in all of the Ag–Ag pairs at 3.92 Å, half at 5.11 Å, half at 6.45 Å and half at 6.47 Å", "energy_meV_per_magnetic_atom": -33}, {"order": "spins opposed in half of the Ag–Ag pairs at 3.92 Å, none at 5.11 Å, all at 6.45 Å and half at 6.47 Å", "energy_meV_per_magnetic_atom": -18.0}, {"order": "parallel spins", "energy_meV_per_magnetic_atom": 0}]}, "ground_state": {"method": "r²SCAN", "program": "dft", "energy_above_hull_meV_per_atom": 35}, "notes_on_the_results": {"notes": ["By their coarse meshes of k-points, the list's energies can be several meV off.", "Spins are opposed in all of the Ag–Ag pairs at 3.91 Å and in none at 5.12 Å. The spins form alternating (1 0 −1) layers, 2.8 Å apart.", "This is the lowest state found from 11 collinear starts. The list's distances and energies, per Ag, are from rougher runs with fewer k-points, on the structure relaxed from parallel spins. With the two compared states relaxed and with the full k-points, this state lies 36 meV per Ag below parallel spins. The order that is lowest in the list has no final run to set against this one, so the pattern of the opposed spins is in doubt. The list leaves out further states, from −17.9 up. In the list, the state at 0 is a metal.", "Without a U, the gap in r²SCAN of a compound with moments on an open d shell can be several times too narrow."]}}